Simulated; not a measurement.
{"formula": "LaCoAl3", "space_group": "Pnma", "property": "magnetic ground state among collinear orders", "method": {"name": "r²SCAN", "program": "dft", "known_error": "On metals of V to Ni other than oxides and halides in our tests, it told rightly whether a magnet has a net moment or is an antiferromagnet in 82 of 96, made strong magnets' net moments 14% too large on average, and gave moments to 13 of 22 that have no magnetic order. Its competing phases and elements may have used any of our builds. Put on one zero, their energies agreed within 0.13 meV per atom in nine of ten, but about one magnetic run in fifty ended in another state."}, "notes": ["The moments are spins alone, and a site's is that within a sphere whose radius is about 0.4 of its atom's shortest bond.", "r²SCAN puts the magnetic metals Cr, Fe and Co too low in energy beside many of their compounds, so one that has been made can seem unstable, most of all where that element is among its competing phases.", "Plain r²SCAN's moments in the antiferromagnetic metals that we tested were about right where the measured ones are large, but 1 to 2 μB too high where those are about 2 μB or less. Plain r²SCAN also gives moments, small or large, to many metals that have no magnetic order."], "caution": "Some of these results are doubtful; see the notes after them.", "structure": {"cell": {"a": 8.24, "b": 4.1, "c": 10.99}, "sites": [["La", "4c", 0.1797, 0.25, 0.0064], ["Co", "4c", 0.116, 0.25, 0.3584], ["Al", "4c", 0.0489, 0.25, 0.58], ["Al", "4c", 0.3553, 0.25, 0.7297], ["Al", "4c", 0.3841, 0.25, 0.2674]], "relaxed_in": "r²SCAN", "starting_structure": "a calculated one from the Alexandria database"}, "values": {"magnetic_order": "antiferromagnetic", "kind_of_order_is_decided_in_this_method": true, "net_moment_μB_per_formula_unit": 0.0, "site_moments_μB": {"Co": [0.72, -0.72]}, "list_of_orders": [{"order": "the ground state's order (spins opposed in all of the Co–Co pairs at 4.09 Å, half at 4.18 Å and none at 4.75 Å)", "energy_meV_per_magnetic_atom": -10.9}, {"order": "parallel spins (0.3 μB on Co)", "energy_meV_per_magnetic_atom": 0}, {"order": "no moments", "energy_meV_per_magnetic_atom": 0.7}, {"order": "spins opposed in none of the Co–Co pairs at 4.09 Å, all at 4.18 Å and half at 4.75 Å (0.3 μB on Co)", "energy_meV_per_magnetic_atom": 1.5}]}, "ground_state": {"method": "r²SCAN", "program": "dft", "energy_above_hull_meV_per_atom": 81}, "notes_on_the_results": {"notes": ["By their coarse meshes of k-points, the list's energies can be several meV off.", "Spins are opposed in all of the Co–Co pairs at 4.10 Å and in half at 4.19 Å. The spins form (010) layers 2.0 Å apart, two up and two down.", "This is the lowest state found from 11 collinear starts. The list's distances and energies, per Co, are from rougher runs with fewer k-points, on the structure relaxed from parallel spins. With the two compared states relaxed and with the full k-points, this state lies 12.3 meV per Co below parallel spins. The list leaves out further states, from +2.2 up."]}}